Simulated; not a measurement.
{"formula": "LaRh", "space_group": "Cmcm", "property": "Bader charges", "method": {"name": "r²SCAN, with Bader's analysis of the density", "program": "our DFT code", "known_error": "In our tests on over 100 crystals, our DFT code's and VASP's mean charges of an element differed by 0.01 e in the median, and by about 0.3 e at most, in perchlorates, where our DFT code's match a calculation with all the electrons."}, "notes": ["A Bader charge is not an oxidation state: in a salt it's usually smaller, and in an alloy it also counts how the atoms share the space.", "Our own script averages the atoms' charges, and gives any maximum of the density on a bond between two like atoms of a non-metal or metalloid to those atoms.", "Electrons between the atoms, as in an electride, count as an atom's unless the density has a maximum there."], "values": {"mean_charges_e": {"La": 1.28, "Rh": -1.28}, "mean_basin_volumes_Å3": {"La": 22.2, "Rh": 25.0}}, "structure": {"cell": {"a": 3.972, "b": 11.518, "c": 4.13}, "sites": [["La", "4c", 0, 0.1383, 0.25], ["Rh", "4c", 0, 0.4118, 0.25]], "relaxed_in": "r²SCAN", "starting_structure": "a calculated one from the Materials Project"}, "ground_state": {"method": "r²SCAN", "program": "our DFT code", "energy_above_hull_meV_per_atom": 43, "magnetic_order": "none"}, "notes_on_the_results": {"notes": ["The remaining notes are on the crystal's structure and ground state.", "The crystal lies 43 meV per atom above another structure of this formula, one from Alexandria in space group P6_3/mmc."]}, "run_times": {"this_property": ["Our DFT code, r²SCAN single point with Bader charges (4 atoms, 2,304 k-points): 20 s on 4 vCPUs (AMD EPYC)."]}}